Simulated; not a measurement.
{"property": "core-level binding energies and their shifts (XPS)", "surface": "bare Ir(111)", "species": "PH3 (phosphine), after a reaction on the surface. It is split into PH2 (bonded to the surface's Ir) and H (bonded to the surface's Ir). Within the adsorbate 1 P–H bond opened.", "structure_from": "r²SCAN+rVV10 in our DFT code relaxed it, after a search with a learned potential. That search was for the whole adsorbate and met this product on the way, so other products may lie lower, and the barrier to it wasn't calculated. In that functional it lies at -2.79 eV from the clean slab and the free adsorbate.", "series": ["Core levels of the products of the adsorption of the hydrides of Si, P, S and Cl on bare Ir(111), changing the element", "Core levels of the products of the adsorption of the hydrides of group 15 on bare Ir(111), changing the element", "Core levels of the products of the adsorption of the compounds MH3 on bare Ir(111), changing the central atom M", "Core levels of the products of the adsorption of PH3 on the close-packed faces of bare metals, changing the metal"], "slab": "The slab was cut from the bulk crystal, with 4 atomic layers. The lowest 2 are held at the bulk's places. Here its cell has 64 Ir, P and 3 H in all, on 1.02 nm², which makes 0.98 of the added species per nm².", "definition": "A binding energy is the energy that takes one electron out of that atom's core shell, with the other electrons relaxed and the nuclei held, as in the main line of an X-ray photoelectron spectrum (XPS). It counts from the Fermi level. For a shift from a gas, the clean face's work function is added. A shift is this line less the other, so that a positive one is a higher binding energy. Its initial-state part is the change in the depth of the shell's Kohn–Sham level without a hole, and its final-state part is the rest, which is negative where the hole is better screened. Satellites, multiplets and vibrations are left out.", "method": "Plane-wave PAW DFT in VASP 6.6.1, in r²SCAN, RPBE and PBEsol, all on that one structure, with a cutoff of 450 eV, real-space projectors, Gaussian smearing of 0.15 eV, a shifted 3×3 mesh, and the Coulomb kernel cut off across the vacuum. The PAW files are Ir, P_GW and H. Each energy is the difference of two self-consistent total energies, with and without the hole (ΔSCF). The hole is spherical and has no spin, and the rest of the core is frozen. The runs have no spin. The electron goes to the Fermi level. Our own classical correction, for a charge and its mirror image with the calculated dipole, takes out the repulsion of the hole's periodic images. Charges are Bader's, from critic2, and count the hole's own. They're only a rough guide to a shift, since a hole makes its atom's basin swell, and the border between two atoms of one element moves easily. So a species' gain of Bader electrons overstates what the hole draws from the slab, most of all where its atom is bonded to the surface. A bond here is a distance within about 0.4 Å of the sum of two covalent radii.", "scale": "The calculation gives only differences, so each functional is made to match one measured line of each element, which no shift depends on: P 2p3/2 at 137.04 eV in PH3 gas (our estimate from the 136.87 eV of Perry et al., 1974, on a later calibration); Ir 4f7/2 at 60.8 eV from the Fermi level in iridium (as given by the X-Ray Data Booklet).", "known_errors": "Our lab check was on faces of metals, clean and with atoms or small molecules. r²SCAN missed 19 measured shifts of the substrate's own top atoms by 0.07 eV on average, or 20% of their mean size (RPBE by 0.06 eV and PBEsol by 0.06 eV), and by 0.1 at most, and had the right sign in 15 of the 15 of 0.2 eV or more. It missed 34 binding energies by 0.20 eV on average, or 0.05% (RPBE by 0.26 eV and PBEsol by 0.27 eV), and by 0.7 at most. In a change of those from one species or surface to another it missed by 0.29 eV, or 23% of the changes' mean size. That met our own marks. It had no case like this one, with such a species on this sort of substrate, so these values' errors may be larger. On the molecules by which we chose the PAW files, r²SCAN's shifts differed on average from those of all-electron PySCF, whose whole core relaxes, by 0.25 eV for P (7%; 6 molecules; 0.10 eV in the final-state part alone). No all-electron calculation has tested the frozen core of Ir. In tests on Al, Cu or Ru, a line moved by 0.02 eV on average and 0.07 at most with the holes twice as far apart, at the same coverage (6 holes, in PBEsol); by 0.01 eV on average and 0.02 at most with a finer k-mesh (6 holes, in PBEsol); by 0.04 eV on average and 0.14 at most with a cutoff of 600 eV and exact projectors (6 holes, in r²SCAN). At the top of a tall species the holes' distance moved one by 0.11 eV. No thicker slab of a metal was tested. No shift of a surface species from a free molecule was checked against measurements, and such a one also has the error of the face's vacuum level. The lines are for this coverage, and include the field of the species in the other cells. In three PBEsol tests outside metals, a quarter of the coverage moved a line by 0.14 to 0.37 eV, or 14 to 27% of the species' change to the vacuum level. A line also depends on its structure: bonds 0.02 Å shorter moved one molecule's Hf 4f by 0.22 eV.", "substrate": {"about": "Its own lines are of a hole in a supercell of 64 atoms of the bulk crystal, at the slab's calculated lattice. The scales' crystals have lattices of their own, so even a pure metal's line can differ a little from the one that sets its scale.", "binding_energy_eV": {"Ir 4f7/2": {"r²SCAN": 60.81, "RPBE": 60.81, "PBEsol": 60.81}}, "clean_face's_work_function_eV": {"r²SCAN": 5.56, "RPBE": 5.35, "PBEsol": 5.64}, "work_function_with_the_species_in_r²SCAN_eV": 4.99}, "lines": [{"line": "P 2p3/2", "atom": "P1", "which_is": "P in PH2, bonded to 2 H, and to 2 Ir of the surface", "atoms_like_it_with_itself": 1, "bond_lengths_ang": {"H": [1.41, 1.41], "surface Ir": [2.25, 2.27]}, "height_over_the_clean_face's_outermost_heavy_atom_ang": 1.9, "binding_energy_eV": {"r²SCAN": 129.94, "RPBE": 129.96, "PBEsol": 129.96}, "shifts": [{"from": "free PH3's P bonded to 3 H", "eV": {"r²SCAN": -1.54, "RPBE": -1.72, "PBEsol": -1.44}, "initial-state_part_in_r²SCAN_eV": 2.3, "final-state_part_in_r²SCAN_eV": -3.84}], "in_r²SCAN": {"bader_charge_without_and_with_the_hole_e": [1.22, 0.08], "species'_gain_of_bader_electrons_with_the_hole": 1.12, "correction_for_the_hole's_images_already_included_eV": -0.01}}, {"line": "Ir 4f7/2", "atom": "Ir2", "which_is": "surface Ir bonded to H and 9 Ir, and to P of the species", "atoms_like_it_with_itself": 1, "bond_lengths_ang": {"H": [1.83], "Ir": "2.73 to 2.80", "species P": [2.27]}, "height_over_the_clean_face's_outermost_heavy_atom_ang": 0.2, "binding_energy_eV": {"r²SCAN": 60.64, "RPBE": 60.63, "PBEsol": 60.61}, "shifts": [{"from": "the substrate's own line", "eV": {"r²SCAN": -0.17, "RPBE": -0.18, "PBEsol": -0.2}, "initial-state_part_in_r²SCAN_eV": -0.35, "final-state_part_in_r²SCAN_eV": 0.18}], "in_r²SCAN": {"bader_charge_without_and_with_the_hole_e": [-0.1, -0.24], "correction_for_the_hole's_images_already_included_eV": 0.0}}, {"line": "Ir 4f7/2", "atom": "Ir3", "which_is": "surface Ir bonded to H and 9 Ir", "atoms_like_it_with_itself": 2, "bond_lengths_ang": {"H": [1.92], "Ir": "2.66 to 2.79"}, "height_over_the_clean_face's_outermost_heavy_atom_ang": 0.0, "binding_energy_eV": {"r²SCAN": 60.3, "RPBE": 60.31, "PBEsol": 60.32}, "shifts": [{"from": "the substrate's own line", "eV": {"r²SCAN": -0.51, "RPBE": -0.5, "PBEsol": -0.49}, "initial-state_part_in_r²SCAN_eV": -0.5, "final-state_part_in_r²SCAN_eV": -0.01}], "in_r²SCAN": {"bader_charge_without_and_with_the_hole_e": [-0.04, -0.19], "correction_for_the_hole's_images_already_included_eV": 0.0}}, {"line": "Ir 4f7/2", "atom": "Ir4", "which_is": "surface Ir bonded to 9 Ir, and to P of the species", "atoms_like_it_with_itself": 1, "bond_lengths_ang": {"Ir": "2.67 to 2.78", "species P": [2.25]}, "height_over_the_clean_face's_outermost_heavy_atom_ang": 0.1, "binding_energy_eV": {"r²SCAN": 60.64, "RPBE": 60.63, "PBEsol": 60.62}, "shifts": [{"from": "the substrate's own line", "eV": {"r²SCAN": -0.17, "RPBE": -0.18, "PBEsol": -0.19}, "initial-state_part_in_r²SCAN_eV": -0.34, "final-state_part_in_r²SCAN_eV": 0.17}], "in_r²SCAN": {"bader_charge_without_and_with_the_hole_e": [-0.14, -0.29], "correction_for_the_hole's_images_already_included_eV": 0.0}}], "agreement_of_the_functionals": {"shifts_whose_sign_they_agree_on": 4, "shifts_whose_sign_they_disagree_on": 0, "their_mean_span": "0.09 eV, or 14% of the shifts' mean size"}, "clean_face's_top_atoms'_binding_energies_in_r²SCAN_eV": ["Ir bonded to 9 Ir, 0.0 Å deep: 60.34", "Ir bonded to 12 Ir, 2.2 Å deep: 60.96"], "structure": {"about": "In Å, with z along the outward normal. The atoms with lines are numbered, and the rest of the species and the slab's nearest atoms follow.", "cell_ang": [[10.844, 0.0, 0.0], [-5.422, 9.391, 0.0], [0.0, 0.0, 20.0]], "atoms": ["P1 0.00 0.00 0.00", "Ir2 0.70 1.25 -1.75", "Ir3 -0.72 3.65 -1.89", "Ir4 -0.70 -1.12 -1.81", "H -0.91 0.58 0.91", "H 0.93 -0.57 0.90", "H 0.68 2.84 -0.86", "Ir -2.04 5.96 -1.92", "Ir -2.03 4.39 -4.09", "Ir -2.04 -3.43 -1.92", "Ir -3.40 3.61 -1.92", "Ir 0.68 4.38 -4.09", "Ir -0.67 2.04 -4.07", "Ir 0.68 5.98 -1.92", "Ir -3.41 -1.09 -1.92", "Ir 0.68 -3.45 -1.92", "Ir -0.67 -2.64 -4.08", "Ir 3.42 1.26 -1.92", "Ir -2.10 1.28 -1.92", "Ir -2.02 -0.30 -4.08", "Ir 2.08 -1.11 -1.92", "Ir 2.06 3.63 -1.90", "Ir 0.67 -0.29 -4.07", "Ir 2.02 2.04 -4.07"]}, "run_times": ["the ground state of a slab in VASP, in PBEsol and then RPBE and then r²SCAN (68 atoms): 1,769 s on 16 vCPUs (AMD EPYC).", "a core hole of a slab in VASP, in PBEsol and then RPBE and then r²SCAN, 4 runs (68 atoms): 2,011 to 2,417 s each on 16 vCPUs (AMD EPYC, Intel Xeon)."]}